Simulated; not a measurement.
{"formula": "BaMnO4", "space_group": "P2_12_12_1", "property": "electric field gradients and quadrupole couplings", "method": {"name": "r²SCAN+U (U = 1.7 eV on Mn)", "program": "dft", "known_error": "In our tests on 74 crystals, none a known magnet or with a U, 83 quadrupole couplings lay typically 10% from the measured ones, but small ones can be far off, and in four salts with nearly degenerate d orbitals Fe's Mössbauer splittings were mostly 1.6 to 3 times too large."}, "notes": ["The gradients are for atoms at rest. Vzz is the tensor's principal value of largest size. A coupling is the size of eQVzz/h, for the isotope's tabulated quadrupole moment Q (Stone, IAEA, INDC(NDS)-0833, 2021). A site's number counts its element's sites in the structure's order.", "The gradients are those of the magnetic state, whose order, uneven filling of the orbitals or slight distortion can give a site a gradient or an asymmetry that the structure's symmetry forbids. Where it makes a site's atoms differ, the largest is given. An NQR line leaves out the hyperfine field of that order, which would split it.", "The remaining notes are on the crystal's structure and ground state.", "In our tests on oxides, the gap in r²SCAN with a U missed measured ones by 0.5 eV on average, and was about as often too wide as too narrow.", "r²SCAN+U can choose the wrong magnetic order, or give one to a crystal that really has none.", "With a U, an order of the d orbitals can distort a crystal far more than it really does."], "caution": "Some of these results are doubtful; see the notes after them.", "values": {"sites": {"Ba": {"Vzz_1e21_V_per_m2": 8.98, "asymmetry": 0.55, "isotope": "137Ba", "quadrupole_coupling_size_MHz": 51.3, "highest_NQR_line_MHz": 26.9}, "Mn": {"Vzz_1e21_V_per_m2": 8.78, "asymmetry": 0.3, "Vzz_axis": "at 54° to its shortest bond (to O)", "isotope": "55Mn", "quadrupole_coupling_size_MHz": 70.1, "highest_NQR_line_MHz": 20.7}, "O1": {"Vzz_1e21_V_per_m2": 6.87, "asymmetry": 0.82, "isotope": "17O", "quadrupole_coupling_size_MHz": 4.25, "highest_NQR_line_MHz": 1.16}, "O2": {"Vzz_1e21_V_per_m2": 6.76, "asymmetry": 0.92, "isotope": "17O", "quadrupole_coupling_size_MHz": 4.19, "highest_NQR_line_MHz": 1.12}, "O3": {"Vzz_1e21_V_per_m2": -6.4, "asymmetry": 0.66, "isotope": "17O", "quadrupole_coupling_size_MHz": 3.96, "highest_NQR_line_MHz": 1.11}, "O4": {"Vzz_1e21_V_per_m2": -6.45, "asymmetry": 0.69, "isotope": "17O", "quadrupole_coupling_size_MHz": 3.99, "highest_NQR_line_MHz": 1.11}}}, "structure": {"cell": {"a": 5.485, "b": 7.324, "c": 9.106}, "sites": [["Ba", "4a", 0.248, 0.0969, 0.183], ["Mn", "4a", 0.2477, 0.4424, 0.5574], ["O", "4a", 0.0079, 0.4299, 0.0803], ["O", "4a", 0.0078, 0.5729, 0.5856], ["O", "4a", 0.2428, 0.372, 0.3882], ["O", "4a", 0.2472, 0.2823, 0.6814]], "relaxed_in": "r²SCAN+U (U = 1.7 eV on Mn)", "starting_structure": "a calculated one from the Materials Project"}, "ground_state": {"method": "r²SCAN+U", "program": "dft", "energy_above_hull_meV_per_atom": 69, "magnetic_order": "ferromagnetic"}, "notes_on_the_results": {"notes": ["By Löwdin's projections, Mn's d orbitals hold 5.14 electrons, and dxy + dx²−y² − (dxz + dyz)/2 − dz² is +0.29, with z along the axis of Vzz. These counts move charge from anions to cations, so they compare only between sites with like neighbours, and to about 0.03 electron. A positive imbalance makes Vzz more positive, but uneven p orbitals, which aren't counted, often outweigh it.", "Where the asymmetry is near 1, Vzz's sign and axis say little.", "The remaining notes are on the crystal's structure and ground state.", "The crystal's relaxation began in space group Pnma with 24 atoms in the primitive cell, and didn't keep that symmetry.", "The electrons with a U may settle in several states, and this is the lowest that a search found in this cell."]}, "run_times": {"this_property": ["r²SCAN+U single point with electric field gradients (24 atoms, 120 k-points, spin-polarised): 84 s on 16 vCPUs (AMD EPYC).", "r²SCAN+U single point (24 atoms, 120 k-points, spin-polarised): 1.9 min on 16 vCPUs (AMD EPYC).", "Together these used 52 vCPU-minutes."]}}